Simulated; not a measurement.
{"film": "amorphous In–Zn oxide (In:Zn = 1:2)", "defect": "one added H", "method": "Plane-wave PAW DFT in VASP 6.6.1, with the potentials In_d, Ga_d_GW, Zn, O and H, at 450 eV, in a periodic amorphous cell of about 72 metal atoms, made self-consistent at the one k-point (¼, ¼, ¼). Each run begins with a rough one in PBEsol, which in a charged cell gives a BRMIX warning, as it starts from neutral atoms. Every run is a single point at a structure that r²SCAN relaxed in our DFT code, in a cell that a learned potential had quenched. A defect's structure is a minimum from a search about one site. It needn't be the lowest there, nor its charge the stable one. The cell has one defect for about 100 O, and a uniform background cancels any charge. Its O are matched to the perfect film's by the least movement, which also names any vacant site, and a distance from the defect is from the nearest of that site and its H. r²SCAN and LAK are meta-GGAs, and HSE06 is a screened hybrid. A shift is a core electron's binding energy, as XPS sees it, less its element's mean in the perfect cell. An initial-state shift has no hole, and is that of the depth of r²SCAN's 1s level, for the metals too. A shift with the hole comes from the cost in total energy of taking an electron from one atom's O 1s, In 3d, Ga 2p or Zn 2p shell and out of the cell, while the valence electrons relax, without spin, and the atoms and the other core electrons are held. That cost less the 1s level's depth is set against its mean over eight O, or two atoms of that metal, drawn at random from the perfect cell, and the difference is added to the initial-state shift. A defect's cell is aligned with the perfect one on the levels of the half of the atoms that lie furthest from the defect. The atoms described are any hydroxyl's O, the nearest metal to any H on metal and, where electrons are trapped, the nearby metal or pair of metals whose spheres gain most s electrons in r²SCAN. Beside an H, those must also match the metals that hold the electrons in our DFT code. If that leaves no O or no metal, the most changed one is added, which is that within 4 Å whose 1s level the defect moves most, up or down. In, Ga and Zn count as bonded to O within 2.65, 2.35 and 2.5 Å, and to H within 2.45, 2.2 and 2.25, and H to O within 1.3.", "film's_making": "The film is modelled by 7 cubic, periodic and stoichiometric cells of 156 atoms, with no surface and no hydrogen of their own. A learned potential cooled each from a melt, at 10 K/ps from 1,900 to 700 K, at no pressure. 1 more of this film's cells was dropped for beginning to crystallise. r²SCAN relaxed the cells to zero pressure, though a cube keeps a shear stress of about 1 GPa, and aged them: it put a vacancy (neutral, and +2) or a proton at each O, or a hydride beside each metal atom, relaxed, undid that and relaxed again, and kept any form that was over 0.04 eV lower with no O–O or metal–metal bond. A wider search can still find lower ones. A sputtered or ALD film isn't made so, and its structure may differ.", "known_errors": "An initial-state shift can have the wrong sign beside a defect: in our first 450 or so defects, r²SCAN's hole added 0.4 to 1.0 eV at a hydroxyl, and took 0.3 to 1.0 eV from a metal with trapped electrons, 0.2 ± 0.1 from a hydride's metal and 0.1 ± 0.2 from an O beside a vacancy. Beside a charged defect that was alone, with no free carriers, the shifts would be roughly 0.2 eV higher for each positive charge and lower for each negative one, which can be 100% of them, and that isn't added. The few drawn atoms leave the zero of the shifts with a hole unsure by about 0.04 eV, or 8% of a shift of 0.5 eV. In five defects' cells, a cutoff of 600 eV or four k-points moved r²SCAN's shifts by at most 0.01 eV, or 2% of their mean size. Between gases, such shifts were within about 5% of those of PySCF with all electrons, though each metal had only two or three gases. No larger cell was tried, and no second code has repeated a film.", "lab_check": "Against hydroxyls' measured O 1s shifts in eight crystalline hydroxides and oxyhydroxides, r²SCAN's were 14% (0.16 eV) off on average, mostly too small, which passes our bar of 25%. LAK's and HSE06's were 12% off. In amorphous InGaZnO₄, ZnGa₂O₄ and ZnAl₂O₄, seven separations of O 1s from a metal's line, less the same in that metal's own oxide, were 92% (0.23 eV) off in r²SCAN, which misses that bar, though the sources themselves scatter by 0.1 to 0.3 eV. The shifts of metal–metal bonds in GaSe and InSe had the right sign and were 33% too small, but are too few for a test. No shift at a vacancy or a hydride was checked.", "series": "XPS shifts: added H atoms in amorphous In–Zn oxide (In:Zn = 1:2)", "cell": {"name": "cell 5, site 111", "atoms_with_no_defect": "In24 Zn48 O84", "side_Å": 12.48, "film's_density_g/cm³": 6.17}, "charge": "+1", "hydrogen_is": "a hydroxyl", "atoms_within_4_Å_of_the_defect_or_described_below,_by_their_numbers_in_this_cell,_xyz_in_Å": "H 156: 0.00 0.00 0.00; O 111: -0.85 -0.55 -0.19; O 99: 1.19 0.78 0.42; Zn 40: -1.42 -0.69 1.63; Zn 41: 0.08 -2.34 -0.37; Zn 50: 1.70 1.05 -1.43; O 82: 0.01 1.09 -2.32; In 14: -1.85 1.29 -1.23; Zn 52: 2.28 -0.54 1.34; In 0: 0.41 2.14 1.73; O 107: -1.61 2.25 0.72; O 73: 1.67 -2.30 0.71; O 78: -0.74 0.86 2.93; O 114: 2.72 -0.50 -1.94; O 105: -0.53 -2.07 2.66; In 8: -0.46 -0.99 -3.28; O 136: 0.33 -2.64 -2.25; O 113: -2.34 -0.29 -2.75; Zn 39: 0.23 -0.64 3.73; O 109: -3.19 -0.30 2.07; O 72: 2.12 -0.49 3.33; O 145: -1.34 -3.75 -0.34", "about_this_form": ["The film doesn't go back once this defect is undone, so its changes include a lasting rearrangement."], "atoms": [{"line": "O 1s of atom 111", "is": "a hydroxyl's O", "neighbours_(and_how_many_O_each_metal_has)": "Zn at 1.92 Å (4 O), Zn at 2.02 Å (4 O), In at 2.34 Å (6 O); H at 1.031 Å", "from_the_defect_Å": 1.03, "in_the_perfect_film": "Zn at 1.92 Å (4 O), Zn at 1.99 Å (4 O), Zn at 2.06 Å (4 O), In at 2.28 Å (6 O)", "moved_from_there_Å": 0.37, "initial-state_shift_in_r²SCAN_eV": 0.76, "of_which_the_change_from_the_perfect_film_eV": 0.5, "shift_with_the_hole_eV": {"r²SCAN": 1.4, "LAK": 1.51, "HSE06": 1.42}}, {"line": "In 3d of atom 0", "is": "the most changed metal within 4 Å", "neighbours": "O at 2.04, 2.09, 2.09, 2.21 and 2.26 Å; nearest metal Zn at 2.94 Å", "from_the_defect_Å": 2.78, "in_the_perfect_film": "O at 2.02, 2.08, 2.09, 2.23 and 2.26 Å; nearest metal Zn at 2.94 Å", "moved_from_there_Å": 0.1, "initial-state_shift_in_r²SCAN_eV": 0.09, "of_which_the_change_from_the_perfect_film_eV": 0.15, "shift_with_the_hole_eV": {"r²SCAN": 0.13, "LAK": 0.12, "HSE06": 0.17}}], "other_atoms_within_4_Å": {"columns": "the atom (and its neighbours), its distance from the defect in Å, its initial-state shift in r²SCAN, and the change in that from the perfect film, in eV", "rows": ["O 99 (InZn2, was InZn3) 1.48 0.07 0.20", "Zn 40 (4 O) 2.27 0.17 -0.05", "Zn 41 (4 O) 2.37 0.14 -0.13", "Zn 50 (4 O) 2.45 -0.02 0.09", "O 82 (In2Zn2, was InZn3) 2.56 0.05 0.09", "In 14 (6 O) 2.57 -0.02 -0.04", "Zn 52 (4 O) 2.69 0.02 -0.05", "O 107 (In3Zn) 2.86 -0.08 0.00", "O 73 (InZn3) 2.92 0.42 0.02", "O 78 (In2Zn2) 3.14 0.12 0.07", "O 114 (InZn3) 3.38 -0.11 -0.14", "O 105 (Zn4) 3.42 0.35 0.05", "In 8 (5 O, was 4 O) 3.46 0.03 -0.13", "O 136 (In2Zn2) 3.48 0.05 -0.35", "O 113 (In2Zn2) 3.62 -0.06 -0.43", "Zn 39 (4 O) 3.79 0.02 0.07", "O 109 (InZn3) 3.81 -0.04 0.04", "O 72 (InZn3) 3.98 0.53 0.04", "O 145 (InZn3) 4.00 0.52 -0.13"]}, "initial-state_shifts_in_r²SCAN_of_the_cell's_83_O_other_than_a_hydroxyl's": {"mean_change_from_the_perfect_film_of_the_12_within_4_Å_eV": -0.05, "greatest_eV": {"here": 0.75, "at_the_same_sites_in_the_perfect_film": 0.74}, "number_over_+0.8_eV": {"here": 0, "at_the_same_sites_in_the_perfect_film": 0}}, "rough_addition_to_the_shifts_beside_the_defect_if_it_were_alone,_with_no_background_or_free_carriers,_as_a_point_charge_in_the_film's_calculated_static_permittivity_eV": 0.19, "mean_seconds_for_one_hole_on_16_vCPUs,_with_the_last_two_starting_from_r²SCAN's_orbitals": {"the start in PBEsol": 187, "r²SCAN": 328, "LAK": 364, "HSE06": 1829}, "run_times": ["r²SCAN ground state, with core levels and field gradients, in VASP, 2 runs (156 to 157 atoms): 507 to 573 s each on 16 vCPUs (AMD EPYC).", "single points with a core hole in r²SCAN, then LAK, then HSE06, in VASP, 2 runs (157 atoms): 2,684 to 2,736 s each on 16 vCPUs (AMD EPYC, Intel Xeon).", "LAK ground state, with core levels and field gradients, in VASP (157 atoms): 826 s on 16 vCPUs (AMD EPYC).", "HSE06 ground state, with core levels and field gradients, in VASP (157 atoms): 3,074 s on 16 vCPUs (AMD EPYC)."]}